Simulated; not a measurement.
{"material": "P6₃/mmc La(0001) on Fm-3m Pd(111)", "family": "joints between two conductors", "design": {"substrate": "Pd", "film": "La", "fit": 1}, "method": "One abrupt interface between two stoichiometric slabs in vacuum, at 0 K, with the film strained to the substrate. Indices are on the axes of each space group's standard setting. Each crystal was relaxed beforehand in r²SCAN+rVV10 in VASP. The learned potential PET-MAD ranked its faces and endings, and with D3 chose the arrangement, and but for magnetic metals and some other magnets set the film's thinning and inner displacements and each slab's far face, which DFT holds as they are. r²SCAN+rVV10 in our DFT code (PAW, 480 eV, dipole correction) relaxed up to 6 Å on each side of the interface, and the same atoms of each slab alone, for up to three pairs of endings. The values are those of the pair with the highest work of separation less the cost of its two cuts, which is the potential's less what the bare slabs gain in DFT.", "check_against_measurements": {"summary": "The works were compared with published values for 30 pairs. The 6 pairs of solid elements, whose values rest on estimated surface energies, were 0.27 J/m² off (root mean square), but the 24 of a metal on a carbide, nitride or boride, mostly measured as liquid drops and then raised by 28% (the median by which the solid metals' calculated surface energies exceed their liquids' measured surface tensions), were 1.3 J/m² too high on average, and their differences hardly beat predicting none (1.15 against 1.26 J/m²). The work functions of 41 faces, nearly all of elements, were 0.31 eV off, and 0.11 eV too low on average. Works between other compounds, and the distance, are unchecked. About a fifth of the library was added after this comparison: most of its magnets, ordered alloys and semimetals, every crystal of over 24 atoms, and those with Pr, Nd or a noble gas.", "properties": {"work of separation": {"bar": "missed, with an error in a change of 1.18 J/m², against a bar of 0.45 and 1.44 for predicting no change", "least_change_taken_as_resolved": "1.45 J/m²"}, "contact potential": {"bar": "missed, with an error in a change of 0.41 eV, against a bar of 0.30 and 0.82 for predicting no change", "least_change_taken_as_resolved": "0.45 eV"}}}, "warnings": ["Nothing tests how far the two crystals would react in time, or whether this interface could be grown. Other faces, endings or oxygen contents can give very different values."], "caution": "Some of these results are doubtful; see the notes after them.", "substrate": {"formula": "Pd", "space_group": "Fm-3m", "lattice_lengths_A": [3.897, 3.897, 3.897], "face": "(111)", "cells_in_the_ending": 1, "outer_planes_before_relaxing": "Pd, Pd at 2.3 Å", "bare_work_function_eV": 5.33}, "film": {"formula": "La", "space_group": "P6_3/mmc", "lattice_lengths_A": [3.75, 3.75, 11.956], "face": "(0001)", "cells_in_the_ending": 1, "outer_planes_before_relaxing": "La, La at 3.0 Å", "note": "The lattice lengths are the unstrained crystal's, and the bare levels the strained film's.", "bare_work_function_eV": 3.4}, "fit": "7 cells of La(0001) on 13 of Pd(111), with [1-540] along [3-41], in 85.5 Å² and 106 atoms; the film is strained by +0.1% and +0.1% in the plane and +0.0% along its normal", "values": {"work_of_separation_J_per_m2": 4.25, "shortest_distance_across_A": 2.52, "contact_potential_eV": -1.93}, "standard_errors": {}, "definitions": {"work_of_separation_J_per_m2": "The energy to part the interface into two relaxed slabs, with the film still strained.", "shortest_distance_across_A": "The shortest distance between an atom of the substrate and one of the film.", "contact_potential_eV": "The film's work function less the substrate's, on the bare faces that join."}, "search": ["the learned potential PET-MAD, with D3's dispersion, relaxed 32 placings, and has a work of separation of 4.27 J/m² for this one", "La ends, before relaxing and in one cell of its face, in La, La at 3.0 Å"], "other_endings": [], "bonding": "shortest distance across 2.52 Å (La–Pd, the film's atom first); contacts within 1.17 times their covalent radii and 0.7 Å of both atoms' shortest: La–Pd 22.2 per nm² at 2.52–3.09 Å", "structure": {"cell_A": [[-2.756, 9.546, 0.0], [-6.889, -7.16, 0.0], [0.0, 0.0, 35.84]], "symbols": "Pd Pd Pd Pd Pd Pd Pd Pd Pd Pd Pd Pd Pd Pd Pd Pd Pd Pd Pd Pd Pd Pd Pd Pd Pd Pd Pd Pd Pd Pd Pd Pd Pd Pd Pd Pd Pd Pd Pd Pd Pd Pd Pd Pd Pd Pd Pd Pd Pd Pd Pd Pd Pd Pd Pd Pd Pd Pd Pd Pd Pd Pd Pd Pd Pd Pd Pd Pd Pd Pd Pd Pd Pd Pd Pd Pd Pd Pd La La La La La La La La La La La La La La La La La La La La La La La La La La La La", "substrate_atoms": 78, "positions_from_the_learned_potential_A": [[-4.13, -3.98, 6.83], [-5.51, -3.19, 9.08], [-6.89, -2.39, 11.31], [-4.09, -3.99, 13.52], [-5.46, -3.21, 15.65], [-5.56, -4.74, 18.02], [-5.51, -1.59, 6.83], [-6.89, -0.8, 9.08], [-8.27, 0.0, 11.31], [-5.5, -1.58, 13.5], [-6.88, -0.73, 15.66], [-6.89, -2.38, 17.69], [-6.89, 0.8, 6.83], [-8.27, 1.59, 9.08], [0.0, 0.0, 11.31], [-6.89, 0.84, 13.52], [-8.27, 1.63, 15.85], [-8.22, -0.01, 18.09], [-2.75, -1.59, 6.83], [-4.13, -0.8, 9.08], [-5.51, 0.0, 11.31], [-2.74, -1.6, 13.57], [-4.11, -0.81, 15.8], [-4.17, -2.42, 18.08], [-4.13, 0.8, 6.83], [-5.51, 1.59, 9.08], [-6.89, 2.39, 11.31], [-4.14, 0.79, 13.56], [-5.51, 1.61, 15.84], [-5.5, -0.07, 18.04], [-5.51, 3.18, 6.83], [-6.89, 3.97, 9.08], [-5.51, -4.77, 11.31], [-5.51, 3.19, 13.56], [-6.86, 3.97, 15.84], [-6.9, 2.37, 18.22], [-1.38, 0.8, 6.83], [-2.75, 1.59, 9.08], [-4.13, 2.39, 11.31], [-1.39, 0.78, 13.57], [-2.79, 1.57, 15.84], [-2.77, -0.01, 18.25], [-2.75, 3.18, 6.83], [-4.13, 3.97, 9.08], [-5.51, 4.77, 11.31], [-2.79, 3.16, 13.52], [-4.14, 3.97, 15.86], [-4.1, 2.4, 18.22], [-4.13, 5.57, 6.83], [-5.51, 6.36, 9.08], [-4.13, -2.39, 11.31], [-4.12, 5.57, 13.57], [-5.47, 6.35, 15.86], [-5.52, 4.79, 18.26], [-8.26, 3.18, 6.83], [-6.89, -5.57, 9.08], [-1.38, 2.39, 11.31], [-8.27, 3.19, 13.56], [-6.91, -5.58, 15.79], [-0.01, 0.04, 18.25], [-6.89, -3.98, 6.83], [-1.38, 3.97, 9.08], [-2.76, 4.77, 11.31], [-6.89, -3.99, 13.5], [-1.44, 3.96, 15.66], [-1.37, 2.44, 18.04], [-8.26, -1.59, 6.83], [-2.75, 6.36, 9.08], [-4.13, 7.16, 11.31], [-8.28, -1.58, 13.51], [-2.75, 6.38, 15.83], [-2.7, 4.81, 18.1], [-2.75, 7.95, 6.83], [-1.38, -0.8, 9.08], [-2.76, -0.0, 11.31], [-2.76, 7.97, 13.58], [-1.37, -0.8, 15.91], [-4.12, 7.17, 18.28], [-4.26, 7.86, 29.01], [-3.47, -0.78, 26.25], [-5.04, -2.24, 23.32], [-5.36, 1.13, 20.35], [-5.83, 4.45, 29.01], [-5.04, -4.19, 26.25], [-6.55, -5.64, 23.45], [-6.94, -2.35, 20.19], [-2.09, 4.79, 29.01], [-4.06, 5.69, 26.25], [-5.59, 4.23, 23.3], [-3.18, -2.01, 20.46], [-7.41, 1.04, 29.01], [-9.37, 1.94, 26.25], [-4.04, 7.64, 23.3], [-1.66, 1.41, 20.41], [-3.67, 1.38, 29.01], [-5.63, 2.28, 26.25], [-7.17, 0.82, 23.47], [-7.5, 4.17, 20.39], [-6.82, -5.44, 29.01], [-1.89, 2.63, 26.25], [-3.41, 1.15, 23.42], [-3.8, 4.52, 20.46], [-5.24, -2.03, 29.01], [-7.21, -1.12, 26.25], [-1.83, 4.58, 23.31], [-9.12, 0.73, 20.42]], "relaxed_positions_A": [[-4.13, -3.98, 6.83], [-5.51, -3.19, 9.08], [-6.89, -2.39, 11.31], [-4.13, -3.95, 13.55], [-5.53, -3.13, 15.73], [-5.63, -4.67, 18.08], [-5.51, -1.59, 6.83], [-6.89, -0.8, 9.08], [-8.27, 0.0, 11.31], [-5.52, -1.55, 13.52], [-6.93, -0.7, 15.71], [-6.95, -2.31, 17.87], [-6.89, 0.8, 6.83], [-8.27, 1.59, 9.08], [0.0, 0.0, 11.31], [-6.92, 0.86, 13.54], [-8.31, 1.69, 15.84], [-8.27, 0.06, 18.07], [-2.75, -1.59, 6.83], [-4.13, -0.8, 9.08], [-5.51, 0.0, 11.31], [-2.76, -1.56, 13.57], [-4.16, -0.74, 15.8], [-4.22, -2.34, 18.08], [-4.13, 0.8, 6.83], [-5.51, 1.59, 9.08], [-6.89, 2.39, 11.31], [-4.16, 0.83, 13.56], [-5.55, 1.68, 15.83], [-5.56, 0.01, 18.03], [-5.51, 3.18, 6.83], [-6.89, 3.97, 9.08], [-5.51, -4.77, 11.31], [-5.54, 3.22, 13.56], [-6.92, 4.04, 15.85], [-6.95, 2.44, 18.2], [-1.38, 0.8, 6.83], [-2.75, 1.59, 9.08], [-4.13, 2.39, 11.31], [-1.41, 0.83, 13.58], [-2.82, 1.65, 15.85], [-2.83, 0.05, 18.22], [-2.75, 3.18, 6.83], [-4.13, 3.97, 9.08], [-5.51, 4.77, 11.31], [-2.8, 3.2, 13.55], [-4.19, 4.04, 15.84], [-4.18, 2.45, 18.2], [-4.13, 5.57, 6.83], [-5.51, 6.36, 9.08], [-4.13, -2.39, 11.31], [-4.15, 5.6, 13.56], [-5.53, 6.42, 15.84], [-5.58, 4.86, 18.21], [-8.26, 3.18, 6.83], [-6.89, -5.57, 9.08], [-1.38, 2.39, 11.31], [-8.29, 3.23, 13.57], [-6.95, -5.51, 15.83], [-0.06, 0.09, 18.24], [-6.89, -3.98, 6.83], [-1.38, 3.97, 9.08], [-2.76, 4.77, 11.31], [-6.92, -3.95, 13.53], [-1.45, 4.03, 15.72], [-1.46, 2.51, 18.11], [-8.26, -1.59, 6.83], [-2.75, 6.36, 9.08], [-4.13, 7.16, 11.31], [-8.3, -1.55, 13.52], [-2.8, 6.45, 15.8], [-2.77, 4.89, 18.06], [-2.75, 7.95, 6.83], [-1.38, -0.8, 9.08], [-2.76, 0.0, 11.31], [-2.78, 8.01, 13.57], [-1.42, -0.73, 15.9], [-4.17, 7.23, 18.23], [-4.76, 8.8, 29.26], [-3.96, 0.16, 26.49], [-5.06, -1.47, 23.44], [-5.34, 0.98, 20.4], [-6.33, 5.39, 29.26], [-5.54, -3.25, 26.49], [-6.63, -4.85, 23.44], [-6.9, -2.44, 20.39], [-2.59, 5.73, 29.26], [-4.55, 6.64, 26.49], [-5.65, 5.01, 23.46], [-3.16, -2.08, 20.45], [-7.9, 1.98, 29.26], [-9.87, 2.89, 26.49], [-4.07, 8.43, 23.39], [-1.6, 1.3, 20.43], [-4.17, 2.32, 29.26], [-6.13, 3.23, 26.49], [-7.22, 1.61, 23.51], [-7.51, 4.04, 20.4], [-7.31, -4.49, 29.26], [-2.39, 3.57, 26.49], [-3.49, 1.96, 23.52], [-3.77, 4.39, 20.39], [-5.74, -1.08, 29.26], [-7.7, -0.18, 26.49], [-1.9, 5.36, 23.45], [-9.11, 0.63, 20.45]], "largest_force_eV_per_A": 0.052}, "notes_on_the_results": {"warnings": ["The joined cell has rearranged, moving an atom of La in La by 1.6 Å, and another search could end elsewhere.", "Alone, the slab of La has rearranged, moving an atom of La by 2.1 Å. Its bare levels are that slab's, and the work is measured against it.", "In the joined cell, through much of the slab of La, some distances between neighbours have changed by about 0.6 Å beyond any strain, so it may no longer have the structure that is named."]}, "run_times": ["structure search with the learned potential PET-MAD and D3 (106 atoms): 178 s on 16 vCPUs (AMD EPYC).", "r²SCAN+rVV10 relaxation of a slab in our DFT code, 3 runs (78 to 106 atoms): 39 to 1,107 s each on 16 vCPUs (AMD EPYC, Intel Xeon).", "r²SCAN+rVV10 single point of a slab in our DFT code, 2 runs (78 to 106 atoms): 129 to 418 s each on 16 vCPUs (AMD EPYC).", "r²SCAN+rVV10 relaxation of a slab in our DFT code (28 atoms): 100 s on 16 vCPUs (AMD EPYC).", "r²SCAN+rVV10 single point of a slab in our DFT code (28 atoms): 132 s on 16 vCPUs (AMD EPYC)."]}